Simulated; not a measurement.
{"formula": "AcMg2Ag", "space_group": "Cmcm", "property": "plasma frequency and Fermi velocity", "method": {"name": "r²SCAN", "program": "The DFT code and BoltzTraP2 26.3.1", "known_error": "In our tests on 28 metals, its plasma frequencies missed the measured ones by 13% in the median and were mostly too high, most of all in the magnets Fe and FeSn, at 1.7 and 2.6 times the measured."}, "notes": ["BoltzTraP2 interpolated the bands from 1141 irreducible k-points. The sums over the Fermi surface are at 300 K, without spin–orbit coupling. The plasma frequency is Drude's, unscreened. All electrons are taken to have one mean free path λ, which isn't calculated. Correlations that make electrons heavier are left out."], "structure": {"cell": {"a": 4.718, "b": 11.064, "c": 8.287}, "sites": [["Ac", "4c", 0, 0.0573, 0.25], ["Mg", "8f", 0, 0.3459, 0.0567], ["Ag", "4c", 0, 0.7719, 0.25]], "relaxed_in": "r²SCAN", "starting_structure": "a calculated one from the Open Quantum Materials Database"}, "values": {"plasma_frequency_eV": 3.66, "rms_fermi_velocity_1e5_m_per_s": 4.91, "resistivity_times_mean_free_path_1e-16_ohm_m2": 19.5, "lowest_plasma_frequency_eV": 3.21, "highest_plasma_frequency_eV": 4.34, "resistivity_times_mean_free_path_along_best_axis_1e-16_ohm_m2": 14.6, "resistivity_times_mean_free_path_along_worst_axis_1e-16_ohm_m2": 24.8}, "ground_state": {"method": "r²SCAN", "program": "dft", "energy_above_hull_meV_per_atom": 0, "magnetic_order": "none"}, "notes_on_the_results": {"notes": ["The plasma frequency is 4.34 eV along a, 3.34 along b and 3.21 along c, with a root mean square of 3.66. On their own k-mesh, these sums have 0.57 states per eV and atom at the Fermi level.", "The resistivity times λ is 14.6 × 10⁻¹⁶ Ω m² along a, 22.2 along b and 24.8 along c, with a harmonic mean of 19.5."]}, "run_times": {"this_property": ["r²SCAN single point with band energies (8 atoms, 240 k-points, bands at 75 k-points): 18 s on 4 vCPUs (AMD EPYC).", "r²SCAN single point with band energies, 6 runs (8 atoms, 240 k-points): from 10 s (bands at 172 k-points) to 31 s (bands at 1,141 k-points) on 16 vCPUs (AMD EPYC), summing to 97 s.", "BoltzTraP2, band interpolation and Boltzmann transport, 4 runs (8 atoms, 5 bands): from 3 s (75 irreducible k-points) to 8 s (1,141 irreducible k-points) on 4 vCPUs (Intel Xeon), summing to 20 s.", "Together these used 28 vCPU-minutes."]}}